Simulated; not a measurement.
{"formula": "RbGeSbBr6", "space_group": "P312", "property": "band gap", "method": {"name": "HSE06, without phonons or spin–orbit coupling, but for the values that name the coupling", "program": "dft", "known_error": "In our tests on 31 oxides and halides of Zn, Cd, Ga, In, Ge, Sn or Sb, HSE06's gap was nearly always narrower than the measured one, by 0.55 eV on average."}, "notes": ["HSE06's band edges were sought on its k-mesh, at points where the ground state's bands lie at or near their edges, and where its own levels pointed to a narrower gap. So a place that symmetry doesn't fix is usually taken from those bands, and is only rough.", "The change that spin–orbit coupling makes to the gap is from HSE06 made self-consistent with it.", "Coordinates of k are in the reciprocal axes of the conventional cell."], "values": {"band_gap_eV": 3.39, "gap_type": "indirect", "valence_top_at": "near k = (0.67, −0.33, 0.29)", "conduction_bottom_at": "A", "least_direct_gap_eV": 3.48, "least_direct_gap_at": "A", "band_gap_with_spin_orbit_eV": 3.23, "least_direct_gap_with_spin_orbit_eV": 3.32}, "structure": {"cell": {"a": 7.227, "c": 7.264}, "sites": [["Rb", "1a", 0, 0, 0], ["Ge", "1d", "1/3", "2/3", 0.5], ["Sb", "1f", "2/3", "1/3", 0.5], ["Br", "6l", 0.001, 0.3766, 0.2718]], "relaxed_in": "r²SCAN+rVV10", "starting_structure": "a calculated one from the Alexandria database"}, "ground_state": {"method": "r²SCAN+rVV10", "program": "dft", "energy_above_hull_meV_per_atom": 50, "band_gap_eV": 2.9, "band_gap_with_spin_orbit_eV": 2.74, "magnetic_order": "none"}, "run_times": {"this_property": ["HSE06 single point with band energies, 2 runs (9 atoms): 28 s (12 k-points, bands at 3 k-points) and 42 s (4×4×4 k-mesh, bands at 2 k-points) on 16 vCPUs (Intel Xeon).", "HSE06+SOC single point with band energies (9 atoms, 12 k-points, bands at 3 k-points): 3.7 min on 16 vCPUs (Intel Xeon).", "Together these used 78 vCPU-minutes."]}}